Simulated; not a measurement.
{"material": "amorphous Ta₇₃Ti₂₂Bi₅ oxide", "family": "optical oxide films and glasses", "design": {"base": "Ta", "second": "Bi", "second_percent": 5, "third": "Ti", "third_percent": 22, "fourth": null, "fourth_percent": 0}, "nominal_atomic_percent": {"Bi": 1.5, "O": 70.06, "Ta": 21.86, "Ti": 6.59}, "method": "One cell of this glass, which learned potentials quenched from the melt and DFT then relaxed. One cell's values scatter about the glass's. Springs kept the hot anions from pairing. So fast a quench leaves more disorder than a real glass has, and the composition may really crystallise or unmix. VASP then calculated the cells in r²SCAN+rVV10 at one k-point, without spin. A cell counts as relaxed if no force is over 0.15 eV/Å. A learned potential proposes how the ions follow a strain or a field, and directions in which it slides are pinned. That can leave one cell's modulus a fifth too high. The moduli are Voigt's averages, an upper bound. Neighbours are counted within 1.32 times the cation's usual distance to its three nearest anions, and their means are over the cations. The mean bond length averages each kind of bond's median. The formation energy is from the elements' crystals and molecules, whose runs had their own cutoff and k-meshes, with no correction. The electrons' responses are plain r²SCAN's. The spectrum is of independent electrons on a finer mesh, with the empty bands raised by HSE06's shift. Tauc's line is fitted where α is 30,000 to 200,000 per cm, and no gap is given where it ends well below the cells' lowest transitions. The index is at 633 nm, from ε∞ in a finite field, with that spectrum's dispersion.", "check_against_measurements": {"summary": "Against measurements on dense films and bulk glasses of oxides and oxynitrides, this method's mean error, and its root-mean-square error in a change, were: density 1% low and 5% (45 cases); Young's modulus 18% low and 21% (29 cases); index 1% high and 3% (34 cases); dielectric constant κ 3% low and 37% (76 cases); Tauc gap 13% low and 23% (31 cases, and 1 with no value). Over amorphous materials of all sorts, they were 1% high and 2% for 50 bond lengths, and 1% high and 13% for 53 coordination numbers. No formation energy or thermal conductivity was compared.", "properties": {"density": {"bar": "met", "least_change_taken_as_resolved": "12%"}, "Young's modulus": {"bar": "missed, with an error in a change of 21% (23% among films), against a bar of 11% and 64% for predicting no change", "least_change_taken_as_resolved": "26%"}, "refractive index": {"bar": "missed, with an error in a change of 4.1% among films, against a bar of 3.5% and 19% for predicting no change", "least_change_taken_as_resolved": "7%"}, "dielectric constant κ": {"bar": "missed, with an error in a change of 37% (45% among films), against a bar of 15% and 90% for predicting no change", "least_change_taken_as_resolved": "57%"}, "Tauc gap": {"bar": "missed, with an error in a change of 23%, against a bar of 9% and 39% for predicting no change", "least_change_taken_as_resolved": "26%"}, "mean bond length": {"bar": "missed, with an error in a change of 2.7% among films, against a bar of 2% and 22% for predicting no change", "least_change_taken_as_resolved": "4%"}, "mean coordination number": {"bar": "missed, with an error in a change of 13% (15% among films), against a bar of 10% and 69% for predicting no change", "least_change_taken_as_resolved": "17%"}}}, "atoms_in_the_cell": {"Bi": 2, "O": 70, "Ta": 22, "Ti": 6}, "density_g_per_cm3": 7.393, "youngs_modulus_gpa": 93.04, "mean_coordination": 5.767, "mean_bond_length_angstrom": 1.989, "formation_energy_ev_per_atom": -2.998, "static_dielectric_constant": 24.427, "refractive_index": 2.222, "tauc_gap_ev": 4.225, "bulk_modulus_gpa": 79.248, "shear_modulus_gpa": 35.666, "electronic_dielectric_constant": 4.707, "hse06_gap_between_levels_at_gamma_ev": 4.239, "failures": [], "structure_from_the_learned_potential": {"cubic_cell_side_angstrom": 11.214, "positions_angstrom": {"Bi": [[0.407, 10.27, 1.899], [6.571, 7.047, 5.48]], "O": [[6.749, 7.5, 2.069], [0.554, 1.288, 3.472], [9.247, 5.855, 5.611], [8.174, 1.639, 0.751], [5.47, 5.918, 6.849], [2.512, 6.515, 2.501], [6.702, 9.353, 4.185], [10.842, 0.572, 0.557], [1.525, 8.629, 1.005], [4.649, 5.669, 1.657], [6.038, 10.881, 6.629], [10.236, 3.049, 1.813], [9.448, 1.702, 9.589], [4.993, 9.642, 8.76], [1.929, 6.865, 10.095], [10.107, 8.467, 1.828], [0.684, 9.589, 7.411], [2.957, 4.374, 8.269], [8.592, 5.408, 2.406], [4.651, 7.45, 4.572], [3.683, 2.454, 1.824], [9.223, 4.092, 10.742], [0.44, 5.097, 6.099], [4.638, 9.923, 2.46], [2.482, 11.196, 1.153], [10.804, 6.23, 3.332], [8.642, 10.145, 10.321], [6.256, 3.587, 1.965], [4.189, 8.061, 0.29], [6.436, 0.57, 9.681], [10.927, 0.731, 6.42], [10.69, 8.297, 9.642], [5.748, 2.1, 7.548], [1.617, 7.32, 4.884], [8.951, 6.814, 11.165], [0.224, 5.917, 0.638], [7.115, 4.247, 8.841], [6.732, 5.557, 3.99], [2.67, 7.35, 7.585], [9.505, 3.739, 7.681], [8.139, 2.774, 3.465], [8.902, 6.375, 8.511], [11.028, 7.274, 7.096], [6.199, 9.582, 0.193], [0.293, 5.579, 8.856], [4.742, 6.682, 9.364], [0.705, 10.277, 4.778], [0.676, 2.968, 7.807], [0.486, 0.694, 8.928], [7.185, 7.978, 9.443], [3.819, 4.63, 3.779], [1.932, 2.62, 5.407], [1.482, 3.99, 2.652], [3.201, 0.506, 3.864], [5.717, 0.842, 1.215], [6.724, 5.537, 0.06], [0.541, 3.227, 10.71], [7.444, 3.877, 5.782], [8.484, 1.518, 7.2], [2.502, 0.114, 6.605], [8.848, 10.877, 5.238], [10.095, 8.511, 4.946], [2.091, 9.349, 9.38], [9.21, 9.453, 7.591], [10.257, 3.685, 4.533], [3.581, 0.643, 8.899], [7.779, 10.499, 1.893], [3.052, 5.348, 5.982], [6.336, 0.992, 3.848], [2.656, 4.994, 0.282]], "Ta": [[3.892, 5.981, 7.845], [8.542, 4.437, 4.245], [3.223, 4.232, 2.03], [1.001, 7.872, 8.59], [10.413, 10.016, 6.122], [1.794, 3.96, 6.688], [1.707, 0.662, 4.972], [10.325, 1.856, 7.92], [8.153, 5.363, 10.061], [7.372, 3.03, 7.42], [5.437, 8.377, 9.965], [9.96, 6.689, 1.556], [7.394, 0.002, 11.202], [6.446, 5.529, 1.925], [6.374, 9.301, 2.208], [3.921, 0.507, 2.07], [7.007, 10.979, 5.072], [2.597, 7.22, 0.666], [10.993, 6.862, 5.062], [10.211, 2.244, 0.082], [1.951, 10.943, 8.409], [3.186, 6.384, 4.312]], "Ti": [[5.278, 0.407, 8.28], [0.085, 2.999, 3.219], [10.161, 5.498, 7.539], [1.025, 4.984, 10.508], [6.99, 2.002, 2.267], [8.962, 8.666, 9.217]]}}, "structure_relaxed_by_dft": {"cubic_cell_side_angstrom": 10.925, "positions_angstrom": {"Bi": [[0.045, 10.153, 1.831], [6.529, 7.31, 5.34]], "O": [[6.382, 7.363, 2.67], [0.596, 1.338, 3.162], [9.009, 5.591, 5.508], [7.569, 1.911, 0.882], [5.68, 5.939, 6.732], [2.539, 6.909, 2.338], [6.433, 9.685, 4.295], [9.638, 0.679, 0.486], [0.889, 8.514, 0.639], [3.088, 5.356, 0.28], [5.847, 10.906, 6.707], [10.371, 3.103, 1.746], [8.641, 2.043, 9.218], [5.032, 9.306, 8.683], [1.839, 6.601, 9.531], [10.466, 7.507, 2.677], [0.709, 9.468, 6.995], [3.204, 4.144, 7.965], [8.34, 5.601, 2.428], [4.461, 7.408, 4.661], [4.141, 2.038, 2.04], [8.659, 4.383, 0.087], [0.449, 4.837, 5.664], [4.349, 9.3, 2.405], [2.087, 10.859, 1.249], [10.749, 5.161, 3.238], [8.549, 9.81, 9.954], [5.508, 3.796, 1.152], [3.77, 8.175, 0.094], [6.261, 0.39, 9.91], [10.719, 0.701, 6.128], [10.646, 8.163, 9.164], [5.682, 2.154, 8.092], [1.565, 7.067, 4.629], [9.022, 7.0, 0.115], [0.56, 5.538, 0.501], [7.03, 4.45, 8.847], [6.609, 5.498, 4.268], [2.849, 7.155, 7.116], [9.493, 3.532, 7.374], [7.107, 3.594, 2.945], [9.094, 6.15, 8.53], [10.907, 7.029, 6.705], [6.341, 9.077, 0.389], [0.786, 4.839, 8.117], [4.682, 6.414, 9.211], [0.553, 9.916, 4.338], [1.08, 2.315, 7.583], [0.048, 0.453, 8.877], [7.139, 7.507, 9.18], [4.44, 5.234, 2.799], [1.566, 2.612, 5.059], [2.1, 3.932, 2.751], [3.103, 0.307, 3.874], [5.786, 0.28, 1.689], [6.382, 6.135, 0.394], [0.032, 3.249, 10.024], [7.14, 3.439, 6.047], [8.247, 1.258, 6.877], [2.528, 0.31, 6.388], [8.776, 10.652, 4.852], [9.477, 8.059, 4.82], [2.235, 9.288, 8.855], [8.87, 9.174, 7.265], [9.592, 3.083, 4.34], [3.411, 0.704, 8.903], [8.036, 9.982, 1.963], [3.147, 4.95, 5.53], [6.448, 1.482, 3.988], [2.408, 3.097, 10.919]], "Ta": [[4.056, 5.818, 7.576], [8.074, 4.131, 4.613], [3.422, 3.835, 1.419], [1.235, 7.829, 8.069], [10.044, 9.575, 5.771], [1.774, 3.857, 6.594], [1.453, 0.64, 4.811], [10.098, 1.677, 7.696], [7.778, 5.762, 10.02], [7.341, 2.841, 7.894], [5.373, 8.075, 9.961], [9.939, 6.146, 1.545], [7.639, 10.876, 0.289], [6.362, 5.353, 2.215], [6.273, 9.195, 2.427], [3.672, 0.121, 2.131], [7.041, 0.34, 5.306], [2.21, 7.228, 0.508], [10.716, 6.565, 4.572], [9.551, 2.61, 0.156], [1.81, 0.053, 8.117], [3.226, 6.244, 4.031]], "Ti": [[5.175, 0.321, 8.47], [0.349, 3.191, 3.369], [10.091, 5.325, 7.271], [1.483, 4.544, 10.081], [6.166, 2.17, 2.089], [8.901, 8.393, 8.923]]}}, "run_times": ["melt and quench on the learned potential PET-MAD-S 1.6 (with VASP's single points, to correct its pressure), 6 runs (97 to 100 atoms): 6,281 to 10,776 s each on 4 vCPUs (AMD EPYC).", "r²SCAN+rVV10 relaxation in VASP, 6 runs (97 to 100 atoms): 773 to 5,877 s each on 16 vCPUs (AMD EPYC, Intel Xeon).", "r²SCAN response to a field in VASP, 4 runs (97 to 100 atoms): 1,307 to 2,463 s each on 16 vCPUs (AMD EPYC, Intel Xeon).", "r²SCAN+rVV10 force constants in VASP, 4 runs (97 to 100 atoms): 537 to 1,072 s each on 16 vCPUs (AMD EPYC, Intel Xeon).", "r²SCAN+rVV10 elastic constants in VASP, 5 runs (97 to 100 atoms): 854 to 1,684 s each on 16 vCPUs (AMD EPYC, Intel Xeon).", "HSE06 levels in VASP, 4 runs (97 to 100 atoms): 247 to 451 s each on 16 vCPUs (AMD EPYC).", "r²SCAN optical spectrum in VASP, 4 runs (97 to 100 atoms): 564 to 952 s each on 16 vCPUs (AMD EPYC, Intel Xeon).", "r²SCAN+rVV10 elastic constants in VASP, with no result: 1,179 s on 16 vCPUs (AMD EPYC)."]}